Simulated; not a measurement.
{"property": "how strain changes a point defect's energies", "host": "hcp Ti", "formula": "Ti", "defect": "Cd on a site of Ti", "symbol": "Cd_Ti", "method": "Plane-wave PAW DFT, in a supercell of 96 sites with 6×6×4 k-points, Methfessel–Paxton smearing of 0.2 eV and the defect's own symmetry, at 0 K and without vibrations, dispersion or spin–orbit coupling. It started on that site and was rattled and relaxed, and no other site was searched. PBEsol relaxed the atoms to 0.005 eV/Å without strain, and to 0.01 at each strain of the series. r²SCAN and RPBE each moved the atoms again, without strain. Each method has its own lattice and elastic constants, and its cutoff's middle is 390 eV in PBEsol, 450 eV in r²SCAN and 390 eV in RPBE. Each relaxed cell was searched for lower electronic states of that symmetry. A strained one starts from the unstrained structure and magnetic order, so another form may come lower under strain. Dipoles come from the stress less the perfect supercell's, averaged over the defect's own symmetry.", "known_error": "On about 4×4×4 k-points the main method (PBEsol, or RPBE in Fe, Co and Ni) missed 63 measured volumes of solutes and vacancies in elemental metals by just over 25% of their mean size on average, with every clear sign right, which narrowly fails a mark that was set beforehand. It was worst in iron and for both vacancies that were checked, whose contractions came out about twice the measured ones. No compound was checked. The series' departures from straight lines depend on the k-mesh, and are unsure.", "definitions": "Strain and stress are positive in tension. The conventional cell's a lies along x and its b in the plane of x and y, and tensors are listed as xx, yy, zz, yz, xz and xy. The elastic dipole is minus the formation energy's slope in the strain, with the atoms' chemical potentials fixed. The relaxation volume is that energy's slope in the pressure, where 1 Å³ is 6.24 meV/GPa. It's the crystal's change of volume at a fixed number of sites. An atom's listed neighbours are only its nearest, and may leave out bonds that are over about a tenth longer. Under biaxial strain the crystal is a film on the named plane with a free face, and under uniaxial stress a bar along the named direction with free sides, both by linear elasticity.", "notes": ["In this host the slopes under biaxial strain or uniaxial stress may depend on the k-mesh. In three of eight repeats on a finer k-mesh in non-cubic metals, a single defect's slope under biaxial strain or uniaxial stress moved by 12 to 17%, while its volume held."], "host_crystal": {"space_group": "P6_3/mmc", "a_b_c_Å": {"PBEsol": [2.901, 2.901, 4.589], "r²SCAN": [2.935, 2.935, 4.637], "RPBE": [2.967, 2.967, 4.695]}, "volume_per_atom_Å3": {"PBEsol": 16.72, "r²SCAN": 17.3, "RPBE": 17.89}, "bulk_modulus_GPa": {"PBEsol": 120, "r²SCAN": 118, "RPBE": 106}, "elastic_constants_in_PBEsol_GPa": {"C11": 178, "C12": 95, "C13": 82, "C33": 201, "C44": 41, "C66": 41}}, "structure_in_PBEsol": {"point_group_within_0.04_Å": "-6m2", "in_words": "One Cd has 12 Ti at 2.88 to 2.92 Å, and lies on a site of Ti, which in the perfect crystal has 12 neighbours at a mean 2.87 Å.", "nearest_atoms_Å": ["Cd 0.00 0.00 0.00", "Ti 1.47 -0.85 2.33", "Ti 1.47 -0.85 -2.33", "Ti 0.00 1.70 2.33", "Ti -1.47 -0.85 2.33", "Ti 0.00 1.70 -2.33", "Ti -1.47 -0.85 -2.33", "Ti -1.49 2.51 0.00", "Ti -2.92 0.04 0.00", "Ti 1.43 -2.54 0.00", "Ti 2.92 0.04 0.00", "Ti -1.43 -2.54 0.00", "Ti 1.49 2.51 0.00"]}, "elastic_dipole_eV": {"PBEsol": [1.1, 1.1, 3.5, 0.0, 0.0, 0.0], "r²SCAN": [0.9, 0.9, 3.6, 0.0, 0.0, 0.0], "RPBE": [1.3, 1.3, 3.7, 0.0, 0.0, 0.0]}, "relaxation_volume_Å3": {"PBEsol": 2.5, "r²SCAN": 2.5, "RPBE": 3.2}, "slopes_of_the_formation_energy": {"meV_per_%_of_biaxial_strain": {"(0 0 1)": {"PBEsol": 7, "r²SCAN": 9, "RPBE": 2}}, "meV_per_%_of_strain_under_uniaxial_stress": {"[1 0 0]": {"PBEsol": 2, "r²SCAN": 3, "RPBE": 1}}}, "agreement_of_the_methods": "Each of the defect's volumes and slopes has 3 methods. Of the 2 that aren't close to zero, they agree on every sign, and their range is a median 49% of the largest size.", "series_in_PBEsol": {"hydrostatic_pressure": {"volume_change_%": [-1.5, 0.0, 1.5], "pressure_GPa": [1.85, 0.0, -1.74], "defect": {"change_in_formation_energy_meV": [28, 0, -27], "mean_distance_from_Cd_to_its_12_nearest_Ti_Å": [2.883, 2.899, 2.915]}}, "biaxial_strain_on_(0 0 1)": {"strain_%": [-2.0, -1.0, 0.0, 1.0, 2.0], "stress_GPa": [-4.26, -2.1, 0.0, 2.02, 3.93], "volume_change_per_unit_strain": 1.18, "defect": {"change_in_formation_energy_meV": [-3, -5, 0, 9, 18], "mean_distance_from_Cd_to_its_12_nearest_Ti_Å": [2.878, 2.889, 2.899, 2.909, 2.919]}}, "uniaxial_stress_along_[1 0 0]": {"strain_%": [-1.0, 0.0, 1.0], "stress_GPa": [-1.24, 0.0, 1.11], "volume_change_per_unit_strain": 0.34, "defect": {"change_in_formation_energy_meV": [-1, 0, 3], "mean_distance_from_Cd_to_its_12_nearest_Ti_Å": [2.896, 2.899, 2.902]}}}, "run_times": ["PBEsol relaxation, in the DFT code (96 atoms): 31 s on 32 vCPUs (AMD EPYC).", "PBEsol relaxation and search for lower states of the perfect supercell, in the DFT code (96 atoms): 93 s on 32 vCPUs (AMD EPYC).", "PBEsol relaxation and search for lower states, in the DFT code (96 atoms): 194 s on 32 vCPUs (AMD EPYC).", "PBEsol relaxations and searches for lower states under strain of the perfect supercell, in the DFT code, 3 runs (96 atoms): 123 to 207 s each on 32 vCPUs (AMD EPYC).", "PBEsol relaxations and searches for lower states under strain, in the DFT code, 3 runs (96 atoms): 522 to 926 s each on 32 vCPUs (AMD EPYC, Intel Xeon).", "r²SCAN relaxation and search for lower states of the perfect supercell, in the DFT code (96 atoms): 90 s on 32 vCPUs (AMD EPYC).", "r²SCAN relaxation and search for lower states, in the DFT code (96 atoms): 339 s on 32 vCPUs (AMD EPYC).", "RPBE relaxation and search for lower states of the perfect supercell, in the DFT code (96 atoms): 54 s on 32 vCPUs (AMD EPYC).", "RPBE relaxation and search for lower states, in the DFT code (96 atoms): 358 s on 32 vCPUs (AMD EPYC)."]}